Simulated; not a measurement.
{"formula": "C14H26Cl4Hg2N2O4P2S2", "space_group": "P-1", "property": "orbital make-up of the electronic states", "method": {"name": "r²SCAN+rVV10, with Löwdin's projections of the states", "program": "our DFT code", "known_error": "In our tests on 61 crystals, our DFT code and VASP agreed within 0.05 eV on a centre and 1 point on a share nine times in ten, but another choice of orbitals often changes a share by 10 to 60% of itself, and typically moves a centre by 0.1 eV, or by 0.3 for an early metal's d and 0.7 for a metal's p."}, "notes": ["Our DFT code projects the states on free atoms' orbitals, made orthogonal by Löwdin's method, and our own script averages over energy, so counts and shares are approximate.", "A shell's centre is the mean energy of the middle 80% of its filled states, over all its element's atoms, and its marks are the means around their 10% and 90% points. Its count includes its share of the bonds, so a formally empty shell has one too.", "Energies are from the valence-band top, and states are counted down to −12 eV, or −17 for Hg 5d. A shell may have gaps between its marks, so its centre is a mean and needn't be a level. Weight in a distant band can pull a mark far out, and the centre too.", "The shares of the highest filled and the lowest empty state are means over any states that are degenerate with them. Those within 0.3 eV can differ, since a flatter band nearby can outweigh that state.", "These states are calculated without spin–orbit coupling, which would split Hg 5d.", "The remaining notes are on the crystal's structure and ground state.", "The gap in r²SCAN+rVV10 is typically 20 to 30% too narrow, by our tests."], "caution": "Some of these results are doubtful; see the notes after them.", "values": {"filled_shells": {"N 2p": {"electrons_per_atom": 4.0, "centre_eV": -5.99, "lower_mark_eV": -10.4, "upper_mark_eV": -1.3}, "H 1s": {"electrons_per_atom": 0.7, "centre_eV": -5.85, "lower_mark_eV": -10.7, "upper_mark_eV": -3.2}, "Hg 5d": {"electrons_per_atom": 10.0, "centre_eV": -6.17, "lower_mark_eV": -6.7, "upper_mark_eV": -4.3}, "C 2p": {"electrons_per_atom": 3.0, "centre_eV": -5.37, "lower_mark_eV": -9.4, "upper_mark_eV": -2.3}, "P 3p": {"electrons_per_atom": 1.4, "centre_eV": -6.94, "lower_mark_eV": -10.3, "upper_mark_eV": -2.7}, "O 2p": {"electrons_per_atom": 4.6, "centre_eV": -5.38, "lower_mark_eV": -9.6, "upper_mark_eV": -2.6}, "S 3p": {"electrons_per_atom": 4.5, "centre_eV": -2.72, "lower_mark_eV": -6.3, "upper_mark_eV": -1.1}, "Cl 3p": {"electrons_per_atom": 5.6, "centre_eV": -2.15, "lower_mark_eV": -4.7, "upper_mark_eV": -1.3}}, "shares_within_0.3_eV_of_the_valence_band_top_percent": {"C 2p": 55, "N 2p": 30, "S 3p": 8, "O 2p": 2, "P 3p": 2, "Cl 3p": 1, "the rest": 2}, "shares_within_0.3_eV_of_the_conduction_band_bottom_percent": {"Cl 3p": 20, "S 3p": 12, "C 2p": 1, "H 1s": 1, "P 3p": 1, "Hg 5d": 1, "the rest": 63}, "shares_of_the_highest_filled_state_percent": {"C 2p": 53, "N 2p": 30, "S 3p": 10, "O 2p": 2, "Cl 3p": 1, "P 3p": 1, "the rest": 2}, "shares_of_the_lowest_empty_state_percent": {"Cl 3p": 19, "S 3p": 12, "H 1s": 2, "C 2p": 2, "P 3p": 1, "Hg 5d": 1, "the rest": 64}}, "structure": {"cell": {"a": 7.448, "b": 7.387, "c": 12.614, "alpha": 100.97, "beta": 102.84, "gamma": 102.72}, "sites": [["N", "2i", 0.25, 0.3829, 0.2819], ["H", "2i", 0.0484, 0.8662, 0.5379], ["H", "2i", 0.0654, 0.8256, 0.1898], ["H", "2i", 0.0281, 0.9373, 0.7364], ["H", "2i", 0.1578, 0.4834, 0.4782], ["H", "2i", 0.2145, 0.0882, 0.6183], ["H", "2i", 0.2506, 0.7089, 0.2008], ["H", "2i", 0.2038, 0.9936, 0.3971], ["H", "2i", 0.2942, 0.8806, 0.5869], ["H", "2i", 0.3045, 0.3182, 0.222], ["H", "2i", 0.2753, 0.9535, 0.7856], ["H", "2i", 0.3761, 0.0395, 0.3217], ["H", "2i", 0.3833, 0.8697, 0.4036], ["H", "2i", 0.3818, 0.5792, 0.6663], ["Hg", "2i", 0.3784, 0.7015, 0.9734], ["C", "2i", 0.1636, 0.7744, 0.2471], ["C", "2i", 0.1475, 0.8902, 0.7152], ["C", "2i", 0.1774, 0.933, 0.6077], ["C", "2i", 0.2886, 0.9285, 0.3491], ["C", "2i", 0.3073, 0.4906, 0.4867], ["C", "2i", 0.3727, 0.4445, 0.3923], ["C", "2i", 0.4338, 0.5451, 0.5934], ["P", "2i", 0.038, 0.4132, 0.2381], ["O", "2i", 0.0426, 0.6273, 0.2839], ["O", "2i", 0.1033, 0.6812, 0.6997], ["S", "2i", 0.0354, 0.6898, 0.9275], ["Cl", "2i", 0.3982, 0.104, 0.1127], ["Cl", "2i", 0.4203, 0.357, 0.8556]], "relaxed_in": "r²SCAN+rVV10", "starting_structure": "a measured one from the Crystallography Open Database"}, "ground_state": {"method": "r²SCAN+rVV10", "program": "our DFT code", "energy_above_hull_meV_per_atom": 142, "magnetic_order": "none"}, "notes_on_the_results": {"notes": ["What a shell has below the lowest energy that is counted, as in the 2s bands of N, O and F, is left out, so its count can be short. That limit may run through a band here, so the marks and centres of N 2p, H 1s and P 3p may depend on it.", "The rest of the states lies in shells that aren't named, such as most elements' outer s, or in no orbital, as between the atoms. At the conduction-band bottom it is so large that the named shells are a poor description. Most metals' empty p shells aren't projected on, so their neighbours' counts and shares take in part of that weight.", "The remaining notes are on the crystal's structure and ground state.", "Its volume ends 5% smaller than in the measured structure from which it began. The calculation leaves out thermal and zero-point expansion."]}, "run_times": {"this_property": ["Our DFT code, r²SCAN+rVV10 single point with density of states (56 atoms, 48 k-points, 320-point k-mesh for the density of states): 2.6 min on 16 vCPUs (AMD EPYC)."]}}